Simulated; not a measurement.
{"formula": "Sr4Rh2ZrO9", "space_group": "P321", "property": "relaxed structure and formation energy", "method": {"name": "r²SCAN", "program": "dft", "known_error": "On oxides and halides in our tests, it missed measured formation enthalpies by 0.07 eV per atom and volumes by 1% on average. Its competing phases and elements may have used any of our builds. Put on one zero, their energies agreed within 0.13 meV per atom in nine of ten, but about one magnetic run in fifty ended in another state."}, "notes": ["A learned potential took the relaxation's first steps, and DFT finished it. No distortion of lower symmetry was looked for, except any that an order of spins or orbitals brings, so the crystal may be unstable against one.", "The hull is built from a list of measured and predicted phases of these elements, in the same method. Most of those were relaxed by a learned potential and then loosely by DFT, which in a few left the potential's cell as it was.", "In our tests the cohesive energies of 22 transition metals missed by 0.4 eV per atom on average, and a compound carries its elements' errors in proportion.", "A label such as Sr1 counts that element's sites, in the structure's order.", "The formation energy is relative to fcc Sr (ferromagnetic in r²SCAN, unlike the real metal; the moments lower that metal by about 8 meV per Sr atom), fcc Rh, ω-Zr (lower in r²SCAN than its usual form) and O₂ molecules.", "Our list of phases has no other structure of this formula, so none was compared.", "In our tests on compounds of Rh, Ir, Pd, Pt or Au with oxygen or a halogen, the gap in r²SCAN was typically 30 to 50% narrower than HSE06's, which may itself be too wide."], "structure": {"cell": {"a": 9.701, "c": 8.145}, "sites": [["Sr", "3e", 0.3693, 0, 0], ["Sr", "3f", 0.3209, 0, 0.5], ["Sr", "6g", 0.0367, 0.7003, 0.7469], ["Rh", "2c", 0, 0, 0.3333], ["Rh", "2d", "1/3", "2/3", 0.5703], ["Rh", "2d", "1/3", "2/3", 0.9037], ["Zr", "1a", 0, 0, 0], ["Zr", "2d", "1/3", "2/3", 0.24], ["O", "3f", 0.8431, 0, 0.5], ["O", "6g", 0.0032, 0.1656, 0.1736], ["O", "6g", 0.1611, 0.5155, 0.7369], ["O", "6g", 0.1782, 0.684, 0.0632], ["O", "6g", 0.1867, 0.6935, 0.4114]], "relaxed_in": "r²SCAN", "before_relaxation": {"source": "a guess, made by putting other elements into another crystal's structure, and relaxing or resizing it with learned potentials", "space_group": "P321", "cell": {"a": 9.729, "c": 8.112}, "sites": [["Sr", "3e", 0.3697, 0, 0], ["Sr", "3f", 0.3202, 0, 0.5], ["Sr", "6g", 0.0366, 0.7004, 0.7467], ["Rh", "2c", 0, 0, 0.3345], ["Rh", "2d", "1/3", "2/3", 0.5733], ["Rh", "2d", "1/3", "2/3", 0.9041], ["Zr", "1a", 0, 0, 0], ["Zr", "2d", "1/3", "2/3", 0.2415], ["O", "3f", 0.8429, 0, 0.5], ["O", "6g", 0.0029, 0.1651, 0.1745], ["O", "6g", 0.1595, 0.5152, 0.7383], ["O", "6g", 0.1787, 0.6839, 0.0635], ["O", "6g", 0.1887, 0.696, 0.414]]}}, "values": {"formation_energy_eV_per_atom": -2.606, "energy_above_hull_meV_per_atom": 0, "cohesive_energy_eV_per_atom": 5.69, "band_gap_eV": 2.39, "gap_is_direct": false, "least_direct_gap_eV": 2.4, "density_g_per_cm3": 5.94, "volume_Å3_per_atom": 13.83, "magnetic_order": "none", "dimensions_of_bonding": 3, "is_polar": false, "nearest_neighbours_Å": {"Rh–O": 2.03, "Zr–O": 2.1, "Sr–O": 2.41}, "neighbours": {"Sr1": "8 O at 2.44 to 2.72 Å", "Sr2": "10 O (6 at 2.60 to 2.70 and 4 at 3.06 to 3.21 Å)", "Sr3": "9 O at 2.41 to 3.11 Å", "Rh1, Rh2 and Rh3": "6 O at 2.03 to 2.08 Å [RhO₆ octahedron, angles 81 to 98°]", "Zr1 and Zr2": "6 O at 2.10 to 2.15 Å [ZrO₆ trigonal prism]", "O1 and O3": "2 Rh at 2.04 to 2.08 Å (81 to 83° apart) and 4 Sr at 2.57 to 2.70 Å", "O2 and O4": "1 Rh at 2.06 Å, 1 Zr at 2.13 to 2.15 Å (Rh–O–Zr 81°) and 4 Sr at 2.44 to 3.06 Å", "O5": "1 Rh at 2.03 Å, 1 Zr at 2.10 Å (Rh–O–Zr 81°) and 4 Sr (2 at 2.41 to 2.68 and 2 at 3.11 to 3.21 Å)"}, "shortest_distances_of_other_pairs_Å": {"Rh–Zr": 2.69, "Rh–Rh": 2.72, "Sr–Rh": 3.17, "Sr–Sr": 3.48, "Sr–Zr": 3.58}, "lowest_mixture_of_other_formulas": [{"formula": "Sr6Rh5O15", "space_group": "R32", "share_of_atoms": 0.406, "formation_energy_eV_per_atom": -1.992, "structure_is_from": "the Materials Project"}, {"formula": "SrZrO3", "space_group": "Pnma", "share_of_atoms": 0.312, "formation_energy_eV_per_atom": -3.592, "structure_is_from": "the Materials Project"}, {"formula": "Sr4RhO6", "space_group": "R-3c", "share_of_atoms": 0.258, "formation_energy_eV_per_atom": -2.512, "structure_is_from": "the Materials Project"}, {"formula": "Rh", "share_of_atoms": 0.023}], "energy_above_that_mixture_meV_per_atom": -27}, "notes_on_the_results": {"notes": ["Through its 8 O, Sr1 shares faces with 4 Sr and 2 Rh, edges with 4 Sr and 3 Zr, and corners with 4 Sr and 4 Rh. Through its 10 O, Sr2 shares faces with 6 Sr and 4 Rh, edges with 2 Sr and 2 Zr, and corners with 6 Sr, 2 Rh and 2 Zr. Through its 9 O, Sr3 shares faces with 6 Sr and 3 Rh, edges with 2 Sr and 2 Zr, and corners with 4 Sr, 3 Rh and 2 Zr. Through its 6 O, each Rh shares faces with 6 Sr, 1 Rh and 1 Zr, and corners with 6 Sr. Through its 6 O, each Zr shares faces with 2 Rh, edges with 9 Sr, and corners with 6 Sr.", "The relaxed crystal is itself among the listed phases, one built by analogy with a form of Sr₄FeRh₂O₉.", "No moments survive from a start with parallel spins.", "The band gap is indirect, from Γ to L. The least direct gap lies at L."]}, "run_times": {"relaxation_and_ground_state": ["The learned potential PET-MAD, first guess at the structure, which DFT may not use (48 atoms): 17 s on 4 vCPUs (AMD EPYC).", "r²SCAN single point, 2 runs (48 atoms): 25 s (80 k-points) and 29 s (18 k-points, spin-polarised) on 16 vCPUs (AMD EPYC).", "r²SCAN relaxation (48 atoms, 18 k-points, 5 steps): 25 s on 16 vCPUs (AMD EPYC).", "r²SCAN single point with band energies, 2 runs (48 atoms, 18 k-points): 47 s (bands at 48 k-points) and 51 s (bands at 51 k-points) on 16 vCPUs (AMD EPYC).", "Together these used 48 vCPU-minutes."]}}